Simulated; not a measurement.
{"formula": "ScMgGa2", "space_group": "P4/mmm", "property": "Bader charges", "method": {"name": "r²SCAN, with Bader's analysis of the density", "program": "our DFT code", "known_error": "In our tests on over 100 crystals, our DFT code's and VASP's mean charges of an element differed by 0.01 e in the median, and by about 0.3 e at most, in perchlorates, where our DFT code's match a calculation with all the electrons."}, "notes": ["A Bader charge is not an oxidation state: in a salt it's usually smaller, and in an alloy it also counts how the atoms share the space.", "Our own script averages the atoms' charges, and gives any maximum of the density on a bond between two like atoms of a non-metal or metalloid to those atoms.", "Electrons between the atoms, as in an electride, count as an atom's unless the density has a maximum there."], "structure": {"cell": {"a": 4.221, "c": 4.028}, "sites": [["Sc", "1a", 0, 0, 0], ["Mg", "1c", 0.5, 0.5, 0], ["Ga", "2e", 0, 0.5, 0.5]], "relaxed_in": "r²SCAN", "starting_structure": "a calculated one from the Alexandria database"}, "values": {"mean_charges_e": {"Sc": 1.35, "Mg": 1.49, "Ga": -1.42}, "mean_basin_volumes_Å3": {"Sc": 12.2, "Mg": 6.5, "Ga": 26.5}}, "ground_state": {"method": "r²SCAN", "program": "our DFT code", "energy_above_hull_meV_per_atom": 0, "magnetic_order": "none"}, "run_times": {"this_property": ["Our DFT code, r²SCAN single point with Bader charges (4 atoms, 2,816 k-points): 16 s on 4 vCPUs (AMD EPYC)."]}}